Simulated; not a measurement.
{"property": "binding energies and charge levels of a defect pair", "host": "Hf₀.₅Zr₀.₅O₂ in hafnia's polar orthorhombic form, with Hf and Zr in alternate (001) planes", "formula": "HfZrO4", "space_group": "Pc", "defect": "La on a site of Zr next to W on a site of Hf", "symbol": "La_Zr–W_Hf", "method": "The defects' values and the gaps are calculated by DFT, and not measured. The main ones are the hybrid HSE06's, with PBE0's and r²SCAN's beside them where those were obtained. The program is the DFT code, a plane-wave PAW code, at 420 eV, with one mean-value k-point in each supercell. In every functional the cell is held at r²SCAN's lattice, and the host's sites and the distances between them are r²SCAN's. At each charge r²SCAN relaxed many starts in the small cell (sites, bonds made or broken, spins and random moves), and the best of those in the main cell. HSE06 then relaxed the best few at the charges that might be stable, with further starts where a carrier might settle on one atom. PBE0, whose gap is wider, relaxed HSE06's lowest states again. Charged cells have Kumagai and Oba's correction (Phys. Rev. B 89, 195205), by our own code, with the static permittivity. Band edges are the perfect crystal's in the same functional, a hybrid's from a coarse mesh plus r²SCAN's change to a fine one, and they aren't shifted to the measured gap. As a check of the size, r²SCAN's lowest structures were relaxed again in the large cell. There is no spin–orbit coupling, dispersion term or vibrational energy. Each run's spin is collinear and fixed. Open shells with no net spin were tried only on dangling bonds in a covalent crystal, or where some moments had turned over by themselves. Holes on separate anions were mostly tried only with parallel spins, so their net spin is undecided.", "known_error": "Against 60 measured levels of pairs, most of them in Si and none a deep one in an oxide, this method's HSE06 missed by 0.09 eV on average and by at most 0.42, so close levels or spins may be in the wrong order, and 14 of the 60 came out metastable or at or beyond a band's edge. Against 18 measured binding energies HSE06 missed by 0.21 eV on average and by at most 0.74, nearly always binding too strongly. Other functionals' values weren't checked against measurements. Levels in wide-gap oxides and nitrides are probably less sure, since they move with the share of exact exchange. The large cell moved about 95% of r²SCAN's levels and bindings by 0.09 eV or less, though it tends to move a layered host's further. Searching 61 defects again, with three times the random moves, found a lower state in HSE06 for 5 of them, by 0.2 to 0.5 eV, and at 7 of 183 stable charges.", "definitions": "The two parts are nearest neighbours of their kinds of site, and an interstitial lies beside its partner or on an atom beside it. A binding energy is the separate parts' energy less the pair's, so it's positive where they attract. At a fixed charge the parts share it in the cheapest way that their counted states allow, which may leave a hole (h⁺) or an electron (e⁻) to the crystal. At a given Fermi level each has its own stable charge, and electrons come and go at that level. A neutral defect is the lowest of its neutral state and its charged ones with their carriers given to the crystal, at the band's edge or self-trapped. Each charge has the lowest sites, shape and spin that were found for it, so a level may join states on unlike sites. Levels are thermodynamic. Stable charges, structures and unlabelled values are HSE06's. A level at or just beyond an edge is of a localised state, and may lie inside the real gap, above all where HSE06's is too narrow. Another functional's values are for the same charges, from its own valence band, and may lie outside its own gap. They're left out where no such state was obtained in it, or its lowest isn't counted. A state isn't counted if a carrier has over 30% of its weight spread on the far half of the atoms, so shallow, hydrogen-like levels are missing, and such a donor or acceptor shows as charged across the gap. Nor is one in which the host breaks down at an extreme charge, by joining its anions with more holes than the parts bring or by further atoms leaving their sites, though most that have a milder charge's shape do count, as do most pairs with v_O at +2. Such states weren't searched in full. A state's energy is its cell's less the perfect cell's, with its electrons exchanged at the valence band's top and no reservoir for its atoms. Its nearest atoms are in Å from its middle. An atom's moment is the spin in its share of the cell, which can be a neighbour's dangling bond's. A small v is a vacancy.", "notes_with_values_in_HSE06_unless_they_name_another_method": ["At charges of +5 and above the search is much less sure in this polar host. In HSE06, like defects in polar HfO₂ and Hf₀.₅Zr₀.₅O₂ differed there by up to 2 eV.", "Some of these results are doubtful; see the notes after them."], "band_gap_eV": {"HSE06": 5.58, "PBE0": 6.35, "r2SCAN": 4.47}, "binding_energies": {"at_fixed_charge": [{"reaction": "La_Zr(0) + W_Hf(+2) → La_Zr–W_Hf(+2)", "binding_eV": {"HSE06": 0.3, "PBE0": 0.3, "r2SCAN": 0.29, "r2SCAN_in_the_large_cell": 0.27}}, {"reaction": "La_Zr(-1) + W_Hf(+2) → La_Zr–W_Hf(+1)", "binding_eV": {"HSE06": 0.62, "PBE0": 0.62, "r2SCAN": 0.59, "r2SCAN_in_the_large_cell": 0.57}}, {"reaction": "La_Zr(-1) + W_Hf(+1) → La_Zr–W_Hf(0)", "binding_eV": {"HSE06": 0.49, "PBE0": 0.49, "r2SCAN": 0.47, "r2SCAN_in_the_large_cell": 0.45}}, {"reaction": "La_Zr(-1) + W_Hf(0) → La_Zr–W_Hf(-1)", "binding_eV": {"HSE06": 0.18, "PBE0": 0.18, "r2SCAN": 0.17, "r2SCAN_in_the_large_cell": 0.16}}, {"reaction": "La_Zr(-1) + W_Hf(-1) → La_Zr–W_Hf(-2)", "binding_eV": {"HSE06": 0.02, "PBE0": 0.02, "r2SCAN": 0.04, "r2SCAN_in_the_large_cell": 0.01}}, {"reaction": "La_Zr(-1) + W_Hf(-2) → La_Zr–W_Hf(-3)", "binding_eV": {"HSE06": 0.11, "PBE0": 0.11, "r2SCAN": 0.13, "r2SCAN_in_the_large_cell": 0.09}}, {"reaction": "La_Zr(-1) + W_Hf(-3) → La_Zr–W_Hf(-4)", "binding_eV": {"HSE06": -0.06, "PBE0": -0.06, "r2SCAN": -0.09, "r2SCAN_in_the_large_cell": -0.23}}, {"reaction": "La_Zr(-1) + W_Hf(-4) → La_Zr–W_Hf(-5)", "binding_eV": {"HSE06": -0.19, "PBE0": -0.2, "r2SCAN": -0.18, "r2SCAN_in_the_large_cell": -0.29}}, {"reaction": "La_Zr(-1) + W_Hf(-6) → La_Zr–W_Hf(-7)", "binding_eV": {"HSE06": -0.25, "PBE0": -0.24, "r2SCAN": -0.25, "r2SCAN_in_the_large_cell": -0.44}}], "by_fermi_level_in_HSE06": [{"fermi_level": "the host's own trapped hole's", "reaction": "La_Zr(+2) + W_Hf(+2) + 2 e⁻ → La_Zr–W_Hf(+2)", "binding_eV": {"HSE06": 0.0}}, {"fermi_level": "mid-gap", "reaction": "La_Zr(-1) + W_Hf(+2) → La_Zr–W_Hf(+1)", "binding_eV": {"HSE06": 0.62}}, {"fermi_level": "the conduction band's bottom", "reaction": "La_Zr(-1) + W_Hf(-6) → La_Zr–W_Hf(-7)", "binding_eV": {"HSE06": -0.25}}], "between_neutral_defects_in_HSE06": {"binding_eV": {"HSE06": 3.18}, "with_their_carriers_in_the_crystal": []}}, "stable_charges_in_HSE06": [2, 1, 0, -1, -2, -3, -4, -5, -7], "charge_transition_levels": [{"transition": "(+2/+1)", "above_valence_band_eV": {"HSE06": 0.42, "PBE0": 0.8, "r2SCAN": -0.15, "r2SCAN_in_the_large_cell": -0.16}, "below_conduction_band_in_HSE06_eV": 5.16}, {"transition": "(+1/0)", "above_valence_band_eV": {"HSE06": 3.19, "PBE0": 3.57, "r2SCAN": 2.58, "r2SCAN_in_the_large_cell": 2.58}, "below_conduction_band_in_HSE06_eV": 2.39}, {"transition": "(0/-1)", "above_valence_band_eV": {"HSE06": 3.74, "PBE0": 4.13, "r2SCAN": 3.07, "r2SCAN_in_the_large_cell": 3.07}, "below_conduction_band_in_HSE06_eV": 1.84}, {"transition": "(-1/-2)", "above_valence_band_eV": {"HSE06": 4.88, "PBE0": 5.29, "r2SCAN": 4.15, "r2SCAN_in_the_large_cell": 4.17}, "below_conduction_band_in_HSE06_eV": 0.7}, {"transition": "(-2/-3)", "above_valence_band_eV": {"HSE06": 4.96, "PBE0": 5.35, "r2SCAN": 4.06, "r2SCAN_in_the_large_cell": 4.04}, "below_conduction_band_in_HSE06_eV": 0.63}, {"transition": "(-3/-4)", "above_valence_band_eV": {"HSE06": 5.16, "PBE0": 5.56, "r2SCAN": 4.34, "r2SCAN_in_the_large_cell": 4.45}, "below_conduction_band_in_HSE06_eV": 0.42}, {"transition": "(-4/-5)", "above_valence_band_eV": {"HSE06": 5.49, "PBE0": 5.89, "r2SCAN": 4.64, "r2SCAN_in_the_large_cell": 4.65}, "below_conduction_band_in_HSE06_eV": 0.1}, {"transition": "(-5/-7)", "above_valence_band_eV": {"HSE06": 5.57, "PBE0": 5.98, "r2SCAN": 4.77, "r2SCAN_in_the_large_cell": 4.84}, "below_conduction_band_in_HSE06_eV": 0.01}], "levels_of_metastable_charges_between": [{"transition": "(-6/-7)", "above_valence_band_eV": {"HSE06": 5.5, "r2SCAN": 4.73}, "below_conduction_band_in_HSE06_eV": 0.09}], "parts_alone": {"La_Zr": {"stable_charges_in_HSE06": [2, 1, 0, -1], "charge_transition_levels": [{"transition": "(+2/+1)", "above_valence_band_eV": {"HSE06": 0.46, "PBE0": 0.84, "r2SCAN": -0.13, "r2SCAN_in_the_large_cell": -0.13}, "below_conduction_band_in_HSE06_eV": 5.12}, {"transition": "(+1/0)", "above_valence_band_eV": {"HSE06": 0.53, "PBE0": 0.91, "r2SCAN": -0.06, "r2SCAN_in_the_large_cell": -0.04}, "below_conduction_band_in_HSE06_eV": 5.06}, {"transition": "(0/-1)", "above_valence_band_eV": {"HSE06": 0.74, "PBE0": 1.12, "r2SCAN": 0.14, "r2SCAN_in_the_large_cell": 0.14}, "below_conduction_band_in_HSE06_eV": 4.85}]}, "W_Hf": {"stable_charges_in_HSE06": [2, 1, 0, -1, -3, -4, -6], "charge_transition_levels": [{"transition": "(+2/+1)", "above_valence_band_eV": {"HSE06": 3.06, "PBE0": 3.44, "r2SCAN": 2.46, "r2SCAN_in_the_large_cell": 2.46}, "below_conduction_band_in_HSE06_eV": 2.53}, {"transition": "(+1/0)", "above_valence_band_eV": {"HSE06": 3.43, "PBE0": 3.82, "r2SCAN": 2.77, "r2SCAN_in_the_large_cell": 2.77}, "below_conduction_band_in_HSE06_eV": 2.15}, {"transition": "(0/-1)", "above_valence_band_eV": {"HSE06": 4.73, "PBE0": 5.13, "r2SCAN": 4.02, "r2SCAN_in_the_large_cell": 4.02}, "below_conduction_band_in_HSE06_eV": 0.86}, {"transition": "(-1/-3)", "above_valence_band_eV": {"HSE06": 5.02, "PBE0": 5.42, "r2SCAN": 4.14, "r2SCAN_in_the_large_cell": 4.13}, "below_conduction_band_in_HSE06_eV": 0.57}, {"transition": "(-3/-4)", "above_valence_band_eV": {"HSE06": 5.36, "PBE0": 5.76, "r2SCAN": 4.55, "r2SCAN_in_the_large_cell": 4.59}, "below_conduction_band_in_HSE06_eV": 0.22}, {"transition": "(-4/-6)", "above_valence_band_eV": {"HSE06": 5.54, "PBE0": 5.96, "r2SCAN": 4.73, "r2SCAN_in_the_large_cell": 4.76}, "below_conduction_band_in_HSE06_eV": 0.04}], "levels_of_metastable_charges_between": [{"transition": "(-1/-2)", "above_valence_band_eV": {"HSE06": 5.04, "PBE0": 5.44, "r2SCAN": 4.15, "r2SCAN_in_the_large_cell": 4.12}, "below_conduction_band_in_HSE06_eV": 0.54}, {"transition": "(-2/-3)", "above_valence_band_eV": {"HSE06": 4.99, "PBE0": 5.39, "r2SCAN": 4.12, "r2SCAN_in_the_large_cell": 4.14}, "below_conduction_band_in_HSE06_eV": 0.59}, {"transition": "(-5/-6)", "above_valence_band_eV": {"HSE06": 5.44, "PBE0": 5.86, "r2SCAN": 4.67, "r2SCAN_in_the_large_cell": 4.71}, "below_conduction_band_in_HSE06_eV": 0.14}]}}, "states": [{"method": "HSE06", "charge": 2, "stable_for_fermi_levels_eV": [0.0, 0.42], "net_spin_μB": 1, "structure": "One W lies on a 7-fold site of Hf, with 7 O at 1.81 to 2.29 Å. One La lies on a 7-fold site of Zr, with 8 O at 2.20 to 2.91 Å. Those two atoms are 3.49 Å apart. Its largest moments, in μB, are 0.61 on O and 0.34 on O.", "energy_eV": {"HSE06": 3270.654}, "of_which_Kumagai_Oba_correction_eV": 0.254, "nearest_atoms": ["W -1.18 0.05 1.28", "La 1.18 -0.05 -1.28", "O -2.05 -1.41 0.65", "O -0.36 1.31 0.10", "O 0.42 -0.92 0.87", "O -2.44 1.00 2.41", "O -0.78 -0.85 3.04", "O 2.00 -1.89 -2.16", "O 0.09 1.39 2.48", "O 2.57 1.19 0.05", "O -2.80 1.03 -0.01", "O -0.07 1.49 -2.64", "O 2.79 1.16 -2.66", "O -0.99 -1.04 -2.11", "O 3.04 -1.53 0.39", "O -3.20 -1.62 -2.02"], "next_state_found": {"method": "HSE06", "higher_by_eV": {"HSE06": 0.03}, "net_spin_μB": 1, "structure": "One La lies on a 7-fold site of Zr, with 8 O at 2.28 to 2.92 Å. One W lies on a 7-fold site of Hf, with 7 O at 1.81 to 2.26 Å. Those two atoms are 3.75 Å apart. Its largest moments, in μB, are 0.65 on O and 0.29 on O."}}, {"method": "HSE06", "charge": 1, "stable_for_fermi_levels_eV": [0.42, 3.19], "net_spin_μB": 0, "structure": "One La lies on a 7-fold site of Zr, with 8 O at 2.29 to 2.86 Å. One W lies on a 7-fold site of Hf, with 7 O at 1.81 to 2.28 Å. Those two atoms are 3.77 Å apart.", "energy_eV": {"HSE06": 3271.077}, "of_which_Kumagai_Oba_correction_eV": 0.07, "nearest_atoms": ["La -0.13 1.33 1.33", "W 0.13 -1.33 -1.33", "O -0.70 0.16 -1.94", "O 0.64 -0.54 0.28", "O 1.04 -2.56 -2.50", "O -1.11 -2.29 -0.15", "O 1.81 -0.35 -1.95", "O -1.45 -2.24 -2.54", "O 1.40 -2.74 -0.06", "O 1.27 2.56 2.65", "O -0.90 0.35 3.35", "O -2.12 0.33 0.44", "O -1.39 2.87 -0.08", "O -1.54 2.83 2.64", "O 1.47 2.54 -0.07", "O 1.72 -0.17 2.91"], "next_state_found": {"method": "HSE06", "higher_by_eV": {"HSE06": 0.03}, "net_spin_μB": 0, "structure": "One W lies on a 7-fold site of Hf, with 7 O at 1.82 to 2.25 Å. One La lies on a 7-fold site of Zr, with 8 O at 2.21 to 2.86 Å. Those two atoms are 3.50 Å apart."}}, {"method": "HSE06", "charge": 0, "stable_for_fermi_levels_eV": [3.19, 3.74], "net_spin_μB": 1, "structure": "One La lies on a 7-fold site of Zr, with 8 O at 2.29 to 2.89 Å. One W lies on a 7-fold site of Hf, with 7 O at 1.85 to 2.28 Å. Those two atoms are 3.74 Å apart. Its largest moments, in μB, are 0.74 on W.", "energy_eV": {"HSE06": 3274.266}, "of_which_Kumagai_Oba_correction_eV": 0, "nearest_atoms": ["La -0.14 1.32 1.32", "W 0.14 -1.32 -1.32", "O 0.63 -0.58 0.31", "O -0.76 0.26 -1.99", "O 1.07 -2.58 -2.53", "O 1.78 -0.29 -2.01", "O -1.23 -2.28 -0.08", "O -1.45 -2.25 -2.53", "O 1.35 -2.78 -0.06", "O 1.26 2.55 2.65", "O -0.89 0.35 3.35", "O -2.13 0.33 0.46", "O -1.38 2.86 -0.08", "O -1.55 2.82 2.63", "O 1.47 2.54 -0.07", "O 1.72 -0.19 2.92"], "next_state_found": {"method": "HSE06", "higher_by_eV": {"HSE06": 0.14}, "net_spin_μB": 1, "structure": "One W lies on a 7-fold site of Hf, with 7 O at 1.85 to 2.28 Å. One La lies on a 7-fold site of Zr, with 8 O at 2.21 to 2.99 Å. Those two atoms are 3.65 Å apart. Its largest moments, in μB, are 0.73 on W."}}, {"method": "HSE06", "charge": -1, "stable_for_fermi_levels_eV": [3.74, 4.88], "net_spin_μB": 2, "structure": "One La lies on a 7-fold site of Zr, with 8 O at 2.24 to 2.90 Å. One W lies on a 7-fold site of Hf, with 7 O at 1.93 to 2.25 Å. Those two atoms are 3.76 Å apart. Its largest moments, in μB, are 1.47 on W.", "energy_eV": {"HSE06": 3278.007}, "of_which_Kumagai_Oba_correction_eV": 0.067, "nearest_atoms": ["La -0.15 1.34 1.31", "W 0.15 -1.34 -1.31", "O 0.74 -0.44 0.29", "O -0.80 0.36 -1.97", "O 1.16 -2.64 -2.55", "O -1.28 -2.25 -0.06", "O 1.81 -0.23 -2.08", "O 1.32 -2.74 -0.06", "O -1.48 -2.26 -2.57", "O 1.26 2.58 2.64", "O -2.15 0.37 0.47", "O -0.89 0.38 3.36", "O -1.39 2.90 -0.07", "O 1.47 2.57 -0.07", "O -1.56 2.86 2.63", "O 1.73 -0.16 2.94"], "next_state_found": {"method": "HSE06", "higher_by_eV": {"HSE06": 0.06}, "net_spin_μB": 2, "structure": "One La lies on a 7-fold site of Zr, with 8 O at 2.22 to 2.98 Å. One W lies on a 7-fold site of Hf, with 7 O at 1.99 to 2.23 Å. Those two atoms are 3.48 Å apart. Its largest moments, in μB, are 1.49 on W."}}, {"method": "HSE06", "charge": -2, "stable_for_fermi_levels_eV": [4.88, 4.96], "net_spin_μB": 3, "structure": "One La lies on a 7-fold site of Zr, with 8 O at 2.21 to 2.83 Å. One W lies 0.36 Å from a 7-fold site of Hf, with 6 O at 2.05 to 2.21 Å. Those two atoms are 3.65 Å apart. Its largest moments, in μB, are 2.11 on W, 0.12 on O, 0.12 on O, 0.11 on O and 0.10 on O.", "energy_eV": {"HSE06": 3282.888}, "of_which_Kumagai_Oba_correction_eV": 0.266, "nearest_atoms": ["La -0.24 1.23 -1.33", "W 0.24 -1.23 1.33", "O -0.93 0.35 0.76", "O 0.44 -0.35 3.17", "O 1.68 -0.16 0.22", "O 1.26 -2.74 2.42", "O -1.36 -2.27 2.33", "O 1.04 -2.65 -0.17", "O 0.65 -0.50 -2.38", "O 1.16 2.55 -0.05", "O -2.23 0.29 -2.26", "O -1.66 2.81 -0.06", "O -1.49 2.83 -2.76", "O 1.36 2.51 -2.76", "O -1.76 -2.44 -0.31"], "next_state_found": {"method": "HSE06", "higher_by_eV": {"HSE06": 0.19}, "net_spin_μB": 1, "structure": "One La lies on a 7-fold site of Zr, with 8 O at 2.21 to 2.69 Å. One W lies 0.47 Å from a 7-fold site of Hf, with 6 O at 1.98 to 2.23 Å and 1 Zr at 2.94 Å. Those two atoms are 3.67 Å apart. Its largest moments, in μB, are 0.81 on W."}}, {"method": "HSE06", "charge": -3, "stable_for_fermi_levels_eV": [4.96, 5.16], "net_spin_μB": 2, "structure": "One La lies on a 7-fold site of Zr, with 8 O at 2.22 to 2.64 Å. One W lies 0.55 Å from a 7-fold site of Hf, with 6 O at 2.07 to 2.29 Å and 1 Zr at 2.85 Å. Those two atoms are 3.66 Å apart. Its largest moments, in μB, are 1.51 on W.", "energy_eV": {"HSE06": 3287.843}, "of_which_Kumagai_Oba_correction_eV": 0.582, "nearest_atoms": ["La -0.33 1.19 -1.35", "W 0.33 -1.19 1.35", "O 0.23 -0.43 3.27", "O -0.94 0.39 0.82", "O 1.10 -2.86 2.37", "O 1.53 -0.12 0.00", "O 0.94 -2.63 -0.21", "O 0.56 -0.50 -2.48", "O -1.46 -2.28 2.28", "O 1.06 2.53 -0.08", "O -2.32 0.28 -2.30", "O -1.75 2.78 -0.10", "O 1.26 2.48 -2.80", "O -1.58 2.81 -2.81", "Zr 2.13 -1.30 3.55"], "next_state_found": {"method": "HSE06", "higher_by_eV": {"HSE06": 0.19}, "net_spin_μB": 2, "structure": "One La lies on a 7-fold site of Zr, with 8 O at 2.26 to 2.94 Å. One W lies 0.56 Å from a 7-fold site of Hf, with 6 O at 2.08 to 2.35 Å and 1 Zr at 2.87 Å. Those two atoms are 3.77 Å apart. Of the host's other atoms, these have drawn together: O–Zr from 3.23 to 2.65 Å. Its largest moments, in μB, are 1.55 on W."}}, {"method": "HSE06", "charge": -4, "stable_for_fermi_levels_eV": [5.16, 5.49], "net_spin_μB": 1, "structure": "One La lies on a 7-fold site of Zr, with 8 O at 2.27 to 2.90 Å. One W lies 0.72 Å from a 7-fold site of Hf, with 6 O at 2.07 to 2.58 Å, 1 Zr at 2.86 Å and 1 Hf at 2.88 Å. Those two atoms are 3.91 Å apart. Of the host's other atoms, these have drawn together: O–Zr from 3.23 to 2.49 Å and O–Hf from 3.45 to 2.85 Å. Its largest moments, in μB, are 0.84 on W.", "energy_eV": {"HSE06": 3293.005}, "of_which_Kumagai_Oba_correction_eV": 0.951, "nearest_atoms": ["La -0.39 -1.36 -1.35", "W 0.39 1.36 1.35", "O 1.41 2.35 -0.16", "O 0.17 1.77 3.37", "O 1.05 -0.40 2.34", "O -1.04 2.67 0.38", "O 1.10 -0.09 -0.12", "O 0.42 -3.24 -2.32", "O -2.03 -0.12 -0.26", "O -1.15 -2.43 0.64", "O -1.63 0.11 -2.88", "O -2.35 -2.46 -2.35", "O 1.20 -0.26 -2.88", "O -1.59 0.02 2.32", "Zr 2.11 1.00 3.60", "Hf 2.31 3.50 1.25", "O 1.49 -2.91 0.23"], "next_state_found": {"method": "HSE06", "higher_by_eV": {"HSE06": 0.08}, "net_spin_μB": 1, "structure": "One La lies on a 7-fold site of Zr, with 8 O at 2.23 to 2.58 Å. One W lies 0.73 Å from a 7-fold site of Hf, with 6 O at 2.04 to 2.55 Å, 1 Zr at 2.79 Å and 1 Hf at 2.88 Å. Those two atoms are 3.62 Å apart. Of the host's other atoms, these have drawn together: O–Hf from 3.45 to 2.88 Å. Its largest moments, in μB, are 0.76 on W."}}, {"method": "HSE06", "charge": -5, "stable_for_fermi_levels_eV": [5.49, 5.57], "net_spin_μB": 0, "structure": "One La lies on a 7-fold site of Zr, with 9 O at 2.26 to 3.27 Å. One W lies 0.81 Å from a 7-fold site of Hf, with 5 O at 2.01 to 2.47 Å and 1 Hf at 2.86 Å. Those two atoms are 3.56 Å apart. Of the host's other atoms, these have drawn together: Hf–O from 3.45 to 2.72 Å.", "energy_eV": {"HSE06": 3298.492}, "of_which_Kumagai_Oba_correction_eV": 1.515, "nearest_atoms": ["La -0.27 -1.45 0.99", "W 0.27 1.45 -0.99", "O 0.31 1.50 1.01", "O -0.84 2.30 -2.44", "O 1.64 1.89 -2.47", "O 1.36 -0.34 -0.32", "O 0.55 -3.46 0.34", "O 1.24 -0.49 2.46", "O -2.24 -2.60 0.30", "O -1.66 0.10 -0.27", "O -1.64 -0.09 2.47", "O -0.92 -2.53 3.18", "Hf 2.44 3.31 -1.23"], "next_state_found": {"method": "HSE06", "higher_by_eV": {"HSE06": 0.18}, "net_spin_μB": 0, "structure": "One La lies on a 7-fold site of Zr, with 9 O at 2.25 to 3.20 Å. One W lies 0.77 Å from a 7-fold site of Hf, with 6 O at 2.07 to 2.61 Å and 1 Zr at 2.67 Å. Those two atoms are 3.30 Å apart. Of the host's other atoms, these have drawn together: Hf–O from 3.45 to 2.66 Å, Zr–O from 3.53 to 2.64 Å and O–Zr from 3.23 to 2.49 Å."}}, {"method": "HSE06", "charge": -6, "stable_for_fermi_levels_eV": null, "net_spin_μB": 1, "structure": "One La lies on a 7-fold site of Zr, with 8 O at 2.27 to 2.88 Å. One W lies 0.92 Å from a 7-fold site of Hf, with 5 O at 2.05 to 2.56 Å, 1 Hf at 2.77 Å and 1 Zr at 2.85 Å. Those two atoms are 3.57 Å apart. Of the host's other atoms, these have drawn together: Hf–O from 3.45 to 2.56 Å. Of the host's other atoms, these have drawn apart: Hf–O from 2.25 to 2.96 Å. Its largest moments, in μB, are 0.73 on W.", "energy_eV": {"HSE06": 3304.14}, "of_which_Kumagai_Oba_correction_eV": 2.194}, {"method": "HSE06", "charge": -7, "stable_for_fermi_levels_eV": [5.57, 5.58], "net_spin_μB": 0, "structure": "One La lies on a 7-fold site of Zr, with 9 O at 2.27 to 3.27 Å. One W lies between the sites, with 5 O at 2.05 to 2.59 Å, 1 Zr at 2.72 Å and 2 Hf at 2.81 to 2.84 Å. A 7-fold site of Hf is empty, 3.29 Å from the La and 1.00 Å from the W. Those two atoms are 3.69 Å apart. Of the host's other atoms, these have drawn together: Hf–O from 3.45 to 2.85 Å, Hf–O from 3.45 to 2.63 Å, O–Zr from 3.23 to 2.24 Å and Zr–O from 3.23 to 2.20 Å.", "energy_eV": {"HSE06": 3309.637}, "of_which_Kumagai_Oba_correction_eV": 2.826, "nearest_atoms": ["La -0.21 -1.79 1.44", "W 0.14 1.34 -0.49", "O -1.16 1.48 -2.16", "O 0.33 1.04 1.53", "O 1.49 1.67 -2.10", "O -1.63 -0.25 0.18", "O 1.47 -0.80 0.16", "O 0.62 -3.81 0.82", "O 1.31 -0.89 2.94", "O -2.17 -2.94 0.79", "O -1.60 -0.46 2.94", "O 1.29 -1.08 -2.41", "O -0.83 -2.87 3.69", "Zr -0.21 3.05 1.59", "O -1.78 -0.93 -2.45", "Hf -2.18 2.90 -0.77", "Hf 2.45 2.97 -0.75"]}], "search": {"charges_tried": [-8, -7, -6, -5, -4, -3, -2, -1, 0, 1, 2, 3], "r2SCAN_relaxations_in_the_small_cell": 676, "r2SCAN_relaxations_in_the_main_cell": 91, "HSE06_relaxations": 37}, "host_crystal": {"lattice": "relaxed in r²SCAN", "primitive_cell_Å": ["0.0000 5.0513 0.0000", "-0.0078 0.0000 5.0786", "5.2656 0.0000 -0.0080"], "atoms_Å": ["Hf 0.1747 1.1744 0.0010", "Zr 5.1052 3.8692 2.5347", "Zr 2.4724 1.1821 2.5387", "Hf 2.8075 3.8769 -0.0031", "O 0.6838 2.1651 1.8207", "O 4.5383 2.8609 4.3656", "O 1.9054 2.1904 4.3696", "O 3.3166 2.8862 1.8166", "O 1.2180 4.8622 3.8199", "O 4.0558 0.1906 1.2611", "O 1.4230 4.8608 1.2651", "O 3.8508 0.1891 3.8159"], "static_permittivity_in_r2SCAN_xx_yy_zz": [20.5, 25.8, 24.5], "supercells": {"small": {"atoms": 96, "nearest_image_Å": 10.5}, "main": {"atoms": 144, "nearest_image_Å": 12.5, "matrix": [[-2, 1, -1], [1, -2, -1], [-1, -2, 1]], "k_point": [0.188, 0.187, -0.25]}, "large": {"atoms": 312, "nearest_image_Å": 16}}}, "notes_on_the_results": {"notes_with_values_in_HSE06_unless_they_name_another_method": ["La_Zr–W_Hf(-4) has more electrons than such parts usually hold, near the conduction band, so some may be the host's own.", "La_Zr–W_Hf(-5) has more electrons than such parts usually hold, near the conduction band, so some may be the host's own.", "La_Zr–W_Hf(-5) fits a point charge poorly, so its correction may be off by 0.2 eV, by a rough estimate.", "La_Zr–W_Hf(-7) moves, in r²SCAN, by +0.26 eV in the large cell, so its energy isn't converged with the size.", "La_Zr–W_Hf(-7) has more electrons than such parts usually hold, near the conduction band, so some may be the host's own.", "La_Zr–W_Hf(-7) has a charge correction of 2.8 eV, so its energy is less sure.", "La_Zr–W_Hf(-7) fits a point charge poorly, so its correction may be off by 0.4 eV, by a rough estimate.", "La_Zr–W_Hf(-7) has a state in which atoms of the host have left their sites, which isn't counted, whether the host or a guest holds the further electrons. It would lie under the more positive charges for a Fermi level above 5.46 eV. The state that is given lies 0.27 eV above it.", "La_Zr–W_Hf(+3) has a state in which atoms of the host have joined or left their sites to take the further holes, which isn't counted. It would lie under the less positive charges for a Fermi level below 0.70 eV.", "La_Zr(+2) has another spin within 0.1 eV, so its spin is undecided.", "As the cell gives it, La_Zr would also take the charge -3 within 0.5 eV of the conduction band. That isn't counted, as those electrons may be the host's own, and so may those of any level as near to that band.", "La_Zr(+1) has a state in which atoms of the host have joined or left their sites to take the further holes, which isn't counted. It would lie under the less positive charges for a Fermi level below 0.92 eV. The state that is given lies 0.58 eV above it.", "La_Zr(+2) has a state in which atoms of the host have joined or left their sites to take the further holes, which isn't counted. It would lie under the less positive charges for a Fermi level below 0.76 eV. The state that is given lies 0.55 eV above it.", "W_Hf(-3) has more electrons than such parts usually hold, near the conduction band, so some may be the host's own.", "W_Hf(-4) has more electrons than such parts usually hold, near the conduction band, so some may be the host's own.", "W_Hf(-6) has more electrons than such parts usually hold, near the conduction band, so some may be the host's own.", "W_Hf(-6) has a charge correction of 2.5 eV, so its energy is less sure.", "W_Hf(-6) fits a point charge poorly, so its correction may be off by 0.2 eV, by a rough estimate.", "W_Hf(-6) has a state in which atoms of the host have left their sites, which isn't counted, whether the host or a guest holds the further electrons. It would lie under the more positive charges for a Fermi level above 5.34 eV. The state that is given lies 0.41 eV above it.", "In HSE06 the host traps a hole by itself, 0.34 eV from the band's edge, so a further one that a defect holds no more than 0.05 eV deeper isn't counted."]}, "run_times": ["search of many r²SCAN relaxations, four at a time, in the small cell, 15 runs (96 atoms): 1,203 to 4,099 s each on 16 vCPUs (AMD EPYC, Intel Xeon).", "r²SCAN relaxation, in the main cell, 92 runs: 72 to 754 s each on 8 vCPUs (AMD EPYC, Intel Xeon).", "HSE06 band edges, in the primitive cell (12 atoms): 27 s on 32 vCPUs (AMD EPYC).", "r²SCAN band edges, in the primitive cell, 2 runs (12 atoms): 9 to 48 s each on 32 vCPUs (AMD EPYC).", "HSE06 relaxation, in the main cell, 38 runs: 7 to 28 s each on one H100.", "r²SCAN relaxation, in the large cell: 78 s on 32 vCPUs (AMD EPYC).", "r²SCAN relaxation, in the large cell, 9 runs: 7 to 23 s each on one H100.", "PBE0 relaxation, in the main cell, 10 runs: 7 to 15 s each on one H100.", "PBE0 band edges, in the primitive cell (12 atoms): 24 s on 32 vCPUs (AMD EPYC)."]}